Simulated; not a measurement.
{"formula": "Ag2Nb4O11", "space_group": "R-3c", "property": "surface energy and band edges", "of": {"face": "(1 0 -1 4)", "terminations": ["2 O, with Nb2O at 0.73 Å beneath it as cut", "O, with Ag at 0.34 Å beneath it as cut"]}, "method": {"name": "r²SCAN on a slab, with HSE06 for the band edges that are marked so", "program": "dft", "known_error": "In our tests on ten faces, ionisation energies were on average 0.4 eV off in HSE06 and 0.8 in r²SCAN, and up to 1.1 and 1.7 too low (MgO), and seven faces' affinities 0.3 and 0.4 eV off on average, and up to 0.9 and 1.2; the surface energy is untested."}, "notes": ["The cut breaks 11.3 Nb–O (1.97 to 2.02 Å) and 9.0 Ag–O (2.54 to 2.69 Å) bonds per nm², for the two new faces together.", "The slab's two sides differ, so its energy and stress are their means, and any pair of numbers is in the order of the terminations.", "The slab is bare and stoichiometric. A learned potential (PET-OMat) chose its cut and starting positions, from which r²SCAN relaxed it, with its middle held. A reconstruction may have been missed.", "The remaining notes are on the crystal's structure and ground state.", "A measured crystal that otherwise matches it is reported with a distortion to a lower symmetry, which the calculated one lacks.", "r²SCAN puts Cu's and Ag's filled d levels too high, so such a compound's gap is typically 0.8 to 1.5 eV too narrow, and can close."], "caution": "Some of these results are doubtful; see the notes after them.", "values": {"mean_surface_energy_J_per_m2": 0.85, "ionisation_energy_eV": [6.76, 6.58], "electron_affinity_eV": [4.26, 4.09], "ionisation_energy_hse06_eV": [7.57, 7.39], "electron_affinity_hse06_eV": [4.0, 3.82], "mean_tensile_surface_stress_averaged_over_directions_N_per_m": 1.5, "outer_atoms_move_out_from_slab_middle_A": [{"O": {"least": 0.2, "greatest": 0.58}}, {"O": 0.74}]}, "structure": {"cell": {"a": 6.218, "c": 36.953}, "sites": [["Ag", "12c", 0, 0, 0.1702], ["Nb", "6b", 0, 0, 0], ["Nb", "18e", 0.3628, 0, 0.25], ["O", "12c", 0, 0, 0.0933], ["O", "18e", 0.7533, 0, 0.25], ["O", "36f", 0.0354, 0.2773, 0.531]], "relaxed_in": "r²SCAN", "starting_structure": "a calculated one from the Materials Project", "slab": {"atoms": 170, "thickness_A": 23.3, "surface_cell": {"a": 6.22, "b": 14.26, "gamma": 90.0}}}, "ground_state": {"method": "r²SCAN", "program": "dft", "energy_above_hull_meV_per_atom": 8, "magnetic_order": "none"}, "notes_on_the_results": {"notes": ["Relaxing forms new Ag–O bonds of 2.16 Å in place of severed ones.", "It moves Ag atoms by up to 2.0 Å, so the values are of a face that has rearranged, and may no longer end as it was cut."]}, "run_times": {"this_property": ["The learned potential PET-OMat, first guess at the structure, which DFT may not use (34 atoms): 13 s on 4 vCPUs (AMD EPYC).", "The learned potential PET-OMat, screening and relaxations of candidate slabs, 5 runs: from 2.6 min (at most 128 atoms, 1 face) to 8.4 min (at most 128 atoms, 7 faces) on 16 vCPUs, summing to 25 min.", "r²SCAN single point, 16 runs: from 17 s (68 atoms, 2 k-points, cell with vacuum) to 17 min (136 atoms, 54 k-points, cell with vacuum) on 16 vCPUs, summing to 60 min.", "r²SCAN single point, 3 runs (34 atoms): from 50 s (40 k-points) to 64 s (48 k-points) on 4 vCPUs (Intel Xeon), summing to 2.8 min.", "r²SCAN relaxation in a fixed cell, 4 runs (6 k-points, cell with vacuum): from 53 s (68 atoms, 8 steps) to 6.5 min (170 atoms, 13 steps) on 16 vCPUs (Intel Xeon), summing to 12 min.", "r²SCAN single point with band energies, 2 runs (8 k-points, cell with vacuum): 2.5 min (102 atoms, bands at 17 k-points) and 7.2 min (170 atoms, bands at 14 k-points) on 16 vCPUs (Intel Xeon).", "r²SCAN single point with band energies, 2 runs (34 atoms, bands at 1 k-point): 16 s (25 k-points) and 24 s (32 k-points) on 4 vCPUs (Intel Xeon).", "HSE06 single point with band energies (34 atoms, 32 k-points, bands at 4 k-points): 66 s on 16 vCPUs (AMD EPYC).", "HSE06 single point, 2 runs (2 k-points, cell with vacuum): 77 s (102 atoms) and 1.8 min (68 atoms) on 16 vCPUs.", "Together these used 30 vCPU-hours.", "These runs were for 5 cuts of its faces together."]}}